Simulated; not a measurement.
{"formula": "V2CrGe", "space_group": "P4_2/mmc", "property": "Bader charges", "method": {"name": "r²SCAN, with Bader's analysis of the density", "program": "our DFT code", "known_error": "In our tests on over 100 crystals, our DFT code's and VASP's mean charges of an element differed by 0.01 e in the median, and by about 0.3 e at most, in perchlorates, where our DFT code's match a calculation with all the electrons."}, "notes": ["A Bader charge is not an oxidation state: in a salt it's usually smaller, and in an alloy it also counts how the atoms share the space.", "Our own script averages the atoms' charges, and gives any maximum of the density on a bond between two like atoms of a non-metal or metalloid to those atoms.", "Electrons between the atoms, as in an electride, count as an atom's unless the density has a maximum there.", "The remaining notes are on the crystal's structure and ground state.", "r²SCAN puts the magnetic metals Cr, Fe and Co too low in energy beside many of their compounds, so one that has been made can seem unstable, most of all where that element is among its competing phases.", "r²SCAN can give a metal moments that are too large, or that the real one lacks, and can choose the wrong order."], "values": {"mean_charges_e": {"V": 0.55, "Cr": 0.17, "Ge": -1.27}, "mean_basin_volumes_Å3": {"V": 11.1, "Cr": 12.2, "Ge": 17.4}}, "structure": {"cell": {"a": 4.698, "c": 4.699}, "sites": [["V", "4j", 0.247, 0, 0], ["Cr", "2f", 0.5, 0.5, 0.25], ["Ge", "2c", 0, 0.5, 0]], "relaxed_in": "r²SCAN", "starting_structure": "a calculated one from the Open Quantum Materials Database"}, "ground_state": {"method": "r²SCAN", "program": "our DFT code", "energy_above_hull_meV_per_atom": 19, "magnetic_order": "antiferromagnetic"}, "run_times": {"this_property": ["Our DFT code, r²SCAN single point with Bader charges (16 atoms, 432 k-points, spin-polarised): 32 s on 16 vCPUs (AMD EPYC)."]}}